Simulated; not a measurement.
{"formula": "Na3BaCa2BiSb2", "space_group": "Amm2", "property": "refractive index and optical absorption", "method": {"name": "r²SCAN+rVV10 by independent particles, moved to HSE06's gap, without excitons, local fields, phonons or spin–orbit coupling", "program": "dft", "known_error": "In our tests on 54 crystals with direct gaps over 1.2 eV, it missed the refractive index measured below the gap by 3% on average, while Abbe numbers were about a quarter too high, and absorption near the edge was often only half the measured."}, "notes": ["If p, d or f levels of Bi and Sb form a band edge, spin–orbit coupling mixes them, which can brighten a weak or forbidden transition, though not one that parity forbids, and can shrink the spread between polarisations.", "The onsets share the error of HSE06's gap. In our tests on 56 compounds of Tl, Pb or Bi, HSE06 without spin–orbit coupling missed the measured gap by 0.5 eV on average, and was usually too wide.", "The remaining notes are on the crystal's structure and ground state.", "Without spin–orbit coupling, the gap in r²SCAN+rVV10 of a compound of Pb, Bi or Po can be far wider than the real one, as it is in PbTe and Bi₂Te₃.", "With spin–orbit coupling a gap in r²SCAN+rVV10 is usually too narrow, so it needn't be nearer the real one than the gap without."], "caution": "Some of these results are doubtful; see the notes after them.", "structure": {"cell": {"a": 4.832, "b": 14.411, "c": 8.008}, "sites": [["Na", "2a", 0, 0, 0], ["Na", "4d", 0, 0.1219, 0.3667], ["Ba", "2b", 0.5, 0, 0.6771], ["Ca", "4e", 0.5, 0.2091, 0.042], ["Bi", "2b", 0.5, 0, 0.2321], ["Sb", "4d", 0, 0.1752, 0.7519]], "relaxed_in": "r²SCAN+rVV10", "starting_structure": "a calculated one from the Open Quantum Materials Database"}, "values": {"refractive_index_at_long_wavelengths": 3.02, "electronic_permittivity": 9.1, "refractive_index_at_589_nm": 4.08, "refractive_index_at_589_nm_by_polarisation": {"along a": 3.89, "along b": 4.29, "along c": 4.1}, "birefringence_at_long_wavelengths": 0.01, "birefringence_at_589_nm": 0.398, "abbe_number": null, "onset_of_direct_absorption_at_1_per_μm_eV": 1.73, "onset_above_band_gap_eV": 0.48, "onset_of_direct_absorption_at_10_per_μm_eV": 2.06, "direct_absorption_at_589_nm_per_μm": 11, "efficiency_of_an_ideal_solar_cell_0.5_μm_thick_by_direct_absorption_percent": 21.3}, "ground_state": {"method": "r²SCAN+rVV10", "program": "dft", "energy_above_hull_meV_per_atom": 13, "magnetic_order": "none"}, "notes_on_the_results": {"notes": ["Every transition is moved up by 0.15 eV, which makes the least direct gap 1.33 eV, as in HSE06. The band gap in HSE06 is 1.25 eV, and without phonons nothing is absorbed between the two.", "The transition across r²SCAN+rVV10's least direct gap, at Γ, is weak: its Kane energy 2|p|²/m is 0.33 eV, as a mean over polarisations (0.99 along a, 0.00 along b and 0.00 along c). The first transition at that point whose mean Kane energy is 1 eV or more lies 0.27 eV higher.", "Direct absorption that is under 1 per μm, but can still matter in a thick piece, begins at the least direct gap of 1.33 eV.", "Some polarisation reaches 1 per μm at 1.61 eV, and at 1.88 eV all of them do, a spread of 0.27 eV. By axis, it is first reached at 1.61 eV along a, 1.88 eV along b and 1.75 eV along c.", "Up to 8 eV, the mean ε₂, smoothed by 0.1 eV, has a peak of 16 at 3.0 eV.", "Light of 589 nm lies above the direct gap, so the index there is the real part of a complex one, which we haven't tested and which can change fast with the wavelength. The mean index rises by 0.0471 from 656 to 486 nm, for an Abbe number of 65.6, which doesn't count, since the crystal absorbs at or near those wavelengths.", "Sunlight (AM1.5G) offers 37.6 mA/cm² above the band gap of 1.25 eV, of which a film 500 nm thick on a mirror, with no reflection at its front, absorbs 24.5 by direct transitions. With only the radiative loss of a perfect absorber with that gap, a film's efficiency would be 21.3%.", "Spin–orbit coupling, which is left out, narrows the least direct gap by 0.33 eV, and may move the onsets by as much. A solar cell's efficiency could be far from this one."]}, "run_times": {"this_property": ["HSE06 single point with band energies (9 atoms, 60 k-points, bands at 2 k-points): 19 s on 16 vCPUs (AMD EPYC).", "r²SCAN+rVV10 single point with independent-particle optics (9 atoms, 60 k-points, 115 bands, k·p interpolation between the k-points): 99 s on 4 vCPUs (Intel Xeon).", "r²SCAN+rVV10 single point with independent-particle optics (9 atoms, 60 k-points, 1 k-point for the optics, 30 empty bands): 49 s on 4 vCPUs (Intel Xeon).", "Together these used 15 vCPU-minutes."]}}